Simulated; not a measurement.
{"series": "Rh(acac)(CO)2* + O* → Rh(CH3C(O)CHC(CH2)O)(CO)2* + OH* (acac is acetylacetonate, C5H7O2) on Rh(111)", "what_changes": "the layer that covers the face", "about": "These values are gathered from the members' own records, and the series may have further members that aren't given here. A pair of members is compared in the methods that have both. The methods disagree on it if two put it in opposite orders, each by more than any stated margin, and it's otherwise too close to tell if one is within that margin. Signs are counted likewise. A percentage is null where the mean size is within the margin. Agreement between methods doesn't show that they're right.", "quantities": [{"quantity": "the top above the reactants, in eV", "methods_and_checks": ["Plane-wave PAW DFT. rev-vdW-DF2 made the structures and vibrations, from starts that learned potentials proposed, and r²SCAN+rVV10, optB88-vdW and RPBE are single points on those structures. optB88-vdW is close kin to rev-vdW-DF2, so their agreement shows little. RPBE has no dispersion, so it binds large fragments too weakly, to the slab and to each other. A star marks what is adsorbed. Energies are electronic, with no zero-point energy unless they say so. PET-MAD ran with D3 dispersion. A covered cell keeps its whole layer, and no barrier to getting through that is counted. Against 15 barriers of small molecules on Ru, Rh, Ir and NiAl, derived from measurements (three are those of functionals that match molecular beams, one of them RPBE), the mean absolute error was 0.41 eV (46% of the mean size) in rev-vdW-DF2, 0.50 (55%) in r²SCAN+rVV10, 0.35 (39%) in optB88-vdW and 0.16 (18%) in RPBE. On average rev-vdW-DF2 put the 7 from the gas 0.56 eV (77%) too low, the 5 splittings on the surface 0.29 eV (31%) too low and the 3 recombinations 0.28 eV (22%) too high. In rev-vdW-DF2, 29 differences between them of over 0.2 eV (0.87 on average) were 58% off, and 86% had the right sign. So rev-vdW-DF2 missed our pass mark (0.2 eV and 25%, with differences under 50% off and 85% right in sign). RPBE met it. Trends between faces are barely tested. No measured case had a halogen, a precursor or a large ligand, or was on Mo or a silicide. That check is of clean faces. Among spectators only two values were checked, water's binding among O on Ru and CO's barrier to burning among O on Rh (with 0.44 of a layer, against the measured 0.5), and the mean absolute error was 0.18 eV (20% of the mean size) in rev-vdW-DF2, 0.33 (37%) in r²SCAN+rVV10, 0.18 (21%) in optB88-vdW and 0.27 (30%) in RPBE. These are too few for a pass."], "members": [{"member": "none", "rev-vdW-DF2": 0.93, "r²SCAN+rVV10": 0.97, "optB88-vdW": 0.93, "RPBE": 0.96}, {"member": "O*, 8 in the cell, or 5.1 a nm²", "rev-vdW-DF2": 1.01, "r²SCAN+rVV10": 0.98, "optB88-vdW": 1.05, "RPBE": 1.24}, {"member": "O*, 12 in the cell, or 7.6 a nm²", "note": "Its own record lists doubts. ", "rev-vdW-DF2": 0.93, "r²SCAN+rVV10": 0.9, "optB88-vdW": 1.0, "RPBE": 1.31}], "agreement": {"margin": 0.05, "all methods but RPBE": {"on_each_member's_sign": {"agree": 3, "disagree": 0}, "on_each_pair's_order": {"agree": 0, "disagree": 1, "too_close_to_tell": 2}}, "all methods": {"on_each_member's_sign": {"agree": 3, "disagree": 0}, "on_each_pair's_order": {"agree": 0, "disagree": 2, "too_close_to_tell": 1}}, "r²SCAN+rVV10 against rev-vdW-DF2": {"on_each_member's_sign": {"agree": 3, "disagree": 0}, "on_each_pair's_order": {"agree": 1, "disagree": 0, "too_close_to_tell": 2}, "mean_difference": -0.00667, "mean_absolute_difference_as_percent_of_the_mean_size": 3.5, "mean_absolute_difference_in_changes_between_members_as_percent_of_their_mean_size": 87.5}, "optB88-vdW against rev-vdW-DF2": {"on_each_member's_sign": {"agree": 3, "disagree": 0}, "on_each_pair's_order": {"agree": 1, "disagree": 0, "too_close_to_tell": 2}, "mean_difference": 0.0367, "mean_absolute_difference_as_percent_of_the_mean_size": 3.8, "mean_absolute_difference_in_changes_between_members_as_percent_of_their_mean_size": 87.5}, "RPBE against rev-vdW-DF2": {"on_each_member's_sign": {"agree": 3, "disagree": 0}, "on_each_pair's_order": {"agree": 1, "disagree": 1, "too_close_to_tell": 1}, "mean_difference": 0.213, "mean_absolute_difference_as_percent_of_the_mean_size": 22.3, "mean_absolute_difference_in_changes_between_members_as_percent_of_their_mean_size": 437.5}}}]}